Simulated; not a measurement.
{"step": "Si–N + HF → Si–F + H–N", "site": "one of the stack's own Si–N bonds", "place": "1.5 Å into the amorphous SiO₂ from interface 1, Si(001) under nitrided SiO₂", "stack": "nitrided SiO₂ on Si(001)", "series": ["the reactions of one bond (at Si131–N141, one of the stack's own Si–N bonds) in a stack of nitrided SiO₂ on Si(001), by the reagent", "the step X–Y + HF → X–F + H–Y (X and Y are the bond's own atoms), at the bonds of one interface in a stack of nitrided SiO₂ on Si(001), at interface 1, Si(001) under nitrided SiO₂"], "model": "The clean cell has 262 atoms and is 12.2 × 12.2 Å in the plane. It repeats 18 Å of Si and 12 Å of amorphous SiO₂, with no vacuum. In the plane the Si has r²SCAN's lattice constant (a = 5.444 Å). The film is one small, fully bonded network of about 2.3 g/cm³, which stands in for the glass. It has six N atoms near interface 1 and three near interface 2, but its band edges and permittivity are taken as the pure oxide's. The channel's atoms with one, two and three bonds to O or N number 4, 4 and 2 at interface 1, and 4, 6 and 1 at interface 2. The cell is one of 48 networks that were annealed by switching bonds under a model of springs, with five H atoms on chosen sorts of site. The learned potential PET-MAD relaxed the lowest, and r²SCAN chose among eight for a low energy, a clean gap, a small field in the channel and a usual density. The cell was aged until 47 anneals and pushes with PET-MAD proposed nothing that r²SCAN put 0.01 eV lower. r²SCAN then relaxed its atoms and its period. A real interface has many local structures, and this is only one.", "method": "Plane-wave PAW DFT in our DFT code, with waves that fade out about a cutoff of 510 eV and end at 561, the one k-point (¼, ¼, ¼) and 0.01 eV of Gaussian smearing. A model of springs sketched routes for this step, with its possible partners and the sides from which they meet. A learned potential followed those, and proposed 2 routes. The meta-GGA r²SCAN took a single point at each one's top, and relaxed the ends of the lowest 1, with all atoms free in a fixed lattice. It ran a climbing-image nudged elastic band of five inner images on 1 of them. The screened hybrid HSE06 then relaxed that route's ends and band again. The values in the double range-separated hybrid HISS are single points on HSE06's structures. The values in r²SCAN+rVV10 and the GGA RPBE are single points on r²SCAN's structures. The periodic images of each stage's fitted dipole are removed by this study's own model of layered dielectrics. Every functional's start, top and end were solved with a search for lower electronic states. This is one step at one site of one model, and another mechanism can be lower. The energies have no vibrations, tunnelling or temperature.", "known_errors": "Against 10 measured activation energies of H₂'s reaction with dangling bonds and of the H's loss, with zero-point terms, HSE06 was 0.35 eV off on average (16% of their size). That missed our marks, but beat predicting no change between like cases. The others' mean misses were: HISS 0.36 eV (17%), r²SCAN 0.39 eV (18%). At the Si and Ge of a channel, its barriers counted from H₂ in the gas were on average 0.33 eV too low (21%), and its energies to free an H atom 0.48 eV too high (18%). Some of the measured barriers count from H₂ dissolved in the oxide, which could move that first error by 0.1 eV (6%) either way. Those are all in Si, SiGe, SiC or SiO₂, and no other material's, passivant's or step's energy was checked. In 162 cases drawn at random, a wider search from another seed found a top over 0.1 eV lower in r²SCAN for 11, by up to 1.05 eV (65% of its barrier). In 124 cases, VASP's r²SCAN barrier on the same structures differed by 0.01 eV on average (0.9%).", "notes": ["In HSE06 and r²SCAN an atom over 5 Å away moves by over 0.4 Å between the ends, so the energies may include a change in the stack itself.", "In HSE06 the path passes a well of at least 0.32 eV, so it is more than one step, and only one of its tops was climbed."], "conventions": "The reaction energy is the end's less the start's. Each is this route's own local minimum, with the reactants or the products side by side, and their lowest form can lie well under it. Atoms keep their numbers in the clean stack, but for added ones and the site's own H, which follow those, and z runs across the layers. Each near atom is given in one periodic image, so a bond may cross the cell's edge. An IAO charge is an atom's charge in our DFT code's intrinsic atomic orbitals.", "bonds_in_HSE06": {"broken": ["Si131–N141", "F263–H264"], "formed": ["Si131–F263", "N141–H264"]}, "barrier_eV": {"HSE06": 0.68, "HISS": 0.7, "r²SCAN": 0.63, "r²SCAN+rVV10": 0.63, "RPBE": 0.56}, "reverse_barrier_eV": {"HSE06": 1.34, "HISS": 1.49, "r²SCAN": 1.31, "r²SCAN+rVV10": 1.3, "RPBE": 1.11}, "reaction_energy_eV": {"HSE06": -0.66, "HISS": -0.79, "r²SCAN": -0.68, "r²SCAN+rVV10": -0.67, "RPBE": -0.55}, "eV over the neutral site alone and HF in the gas": {"start": {"HSE06": 0.41, "HISS": 0.39, "r²SCAN": 0.23, "r²SCAN+rVV10": 0.07, "RPBE": 0.81}, "top": {"HSE06": 1.09, "HISS": 1.09, "r²SCAN": 0.86, "r²SCAN+rVV10": 0.7, "RPBE": 1.38}, "end": {"HSE06": -0.25, "HISS": -0.4, "r²SCAN": -0.45, "r²SCAN+rVV10": -0.6, "RPBE": 0.26}}, "agreement_of_the_functionals": {"spread_of_the_barrier": "0.14 eV, or 21% of HSE06's barrier", "all_give_the_reaction_energy_one_sign": true}, "paths": {"HSE06": {"distance_along_it_angstrom": [0.0, 0.74, 1.54, 2.68, 3.85, 5.23, 6.39], "uncorrected_energy_eV": [0.0, 0.35, 0.03, 0.68, 0.01, -0.49, -0.67], "lengths_angstrom": {"Si131–N141": [1.88, 1.98, 1.89, 2.17, 3.06, 3.59, 3.5], "Si131–F263": [3.1, 3.22, 2.97, 2.16, 1.69, 1.61, 1.61], "N141–H264": [1.62, 1.11, 1.59, 1.06, 1.02, 1.02, 1.02], "F263–H264": [0.97, 1.43, 0.97, 1.5, 1.64, 1.91, 2.18]}}, "r²SCAN": {"distance_along_it_angstrom": [0.0, 0.76, 1.52, 2.45, 3.57, 4.59, 5.39], "uncorrected_energy_eV": [0.0, 0.21, 0.63, 0.11, -0.36, -0.62, -0.68], "lengths_angstrom": {"Si131–N141": [1.89, 1.97, 2.23, 2.91, 3.48, 3.6, 3.49], "Si131–F263": [3.09, 2.72, 2.19, 1.72, 1.63, 1.61, 1.61], "N141–H264": [1.6, 1.42, 1.07, 1.02, 1.02, 1.02, 1.02], "F263–H264": [0.98, 1.03, 1.5, 1.64, 1.72, 2.09, 2.2]}}}, "hydrogen's_vibrations_in_r²SCAN": {"moving_atoms_with_all_others_held": ["H264"], "harmonic_modes_per_cm": {"start": [896, 960, 2745], "top": [1044, 1320, 2553], "end": [463, 1264, 3363]}, "note": "The top's unstable mode needs atoms that are held here, so it isn't among these, and the top's zero-point term keeps a mode too many.", "zero_point_energy_to_add_eV": {"barrier": {"H": 0.02, "D": 0.014}, "reverse_barrier": {"H": -0.011, "D": -0.008}, "reaction_energy": {"H": 0.03, "D": 0.021}}}, "rates": {"about": "Estimates as (kT/h) exp(−barrier/kT), with any zero-point term above, and with no entropy or tunnelling. They are for atoms that already lie as at that end, so the supply of a reactant isn't in them. A barrier under 0.15 eV has none, nor has a path with no top between its ends, or an end that is held or that lies over a dip. The isotope ratio is from the harmonic partition functions of the modes above. An error of 0.1 eV is a factor of 18 at 125 °C, and of 6 at 400 °C.", "forward at 125 °C": {"log10_per_second": {"HSE06": 4.1, "HISS": 3.8, "r²SCAN": 4.7, "r²SCAN+rVV10": 4.7, "RPBE": 5.6}, "spread_in_decades": 1.8, "rate_over_that_with_D_for_every_moving_H": 0.9}, "forward at 400 °C": {"log10_per_second": {"HSE06": 7.9, "HISS": 7.8, "r²SCAN": 8.3, "r²SCAN+rVV10": 8.3, "RPBE": 8.8}, "spread_in_decades": 1.0, "rate_over_that_with_D_for_every_moving_H": 1.0}, "reverse at 125 °C": {"log10_per_second": {"HSE06": -3.9, "HISS": -5.8, "r²SCAN": -3.5, "r²SCAN+rVV10": -3.4, "RPBE": -1.0}, "spread_in_decades": 4.8, "rate_over_that_with_D_for_every_moving_H": 1.2}, "reverse at 400 °C": {"log10_per_second": {"HSE06": 3.2, "HISS": 2.1, "r²SCAN": 3.4, "r²SCAN+rVV10": 3.5, "RPBE": 4.9}, "spread_in_decades": 2.8, "rate_over_that_with_D_for_every_moving_H": 1.2}}, "electrons_in_HSE06": {"gap of Si, eV": 1.13, "start": {"iao_charges": {"F263": -0.51, "H264": 0.42, "Si131": 1.24, "N141": -1.05}}, "top": {"iao_charges": {"F263": -0.65, "H264": 0.34, "Si131": 1.26, "N141": -0.96}}, "end": {"iao_charges": {"F263": -0.54, "H264": 0.32, "Si131": 1.38, "N141": -1.04}, "localised orbitals over the valence edge of Si": [{"eV": -2.94, "spin": "both", "filling": 1.0, "largest_shares": {"N141": 0.18, "N139": 0.08}}]}}, "ends_in_HSE06": {"start": [{"atom": "F263", "bonds_angstrom": {"H264": 0.968}}, {"atom": "H264", "bonds_angstrom": {"F263": 0.968}}, {"atom": "Si131", "bonds_angstrom": {"O189": 1.632, "N140": 1.752, "N141": 1.878, "Si130": 2.443}, "bond_angles_degrees": [101.2, 104.8, 109.6, 111.3, 114.5, 115.5]}, {"atom": "N141", "bonds_angstrom": {"Si165": 1.769, "Si184": 1.826, "Si131": 1.878}, "bond_angles_degrees": [108.1, 121.0, 129.8]}], "end": [{"atom": "F263", "bonds_angstrom": {"Si131": 1.61}}, {"atom": "H264", "bonds_angstrom": {"N141": 1.016}}, {"atom": "Si131", "bonds_angstrom": {"F263": 1.61, "O189": 1.616, "N140": 1.725, "Si130": 2.344}, "bond_angles_degrees": [84.1, 101.6, 108.6, 110.0, 121.7, 123.0]}, {"atom": "N141", "bonds_angstrom": {"H264": 1.016, "Si184": 1.704, "Si165": 1.729}, "bond_angles_degrees": [101.2, 102.0, 156.8]}]}, "near_atoms_in_HSE06_angstrom": {"start": {"H264": [0.07, -0.16, -0.54], "N141": [-0.2, 0.56, 0.89], "F263": [0.23, -0.37, -1.47], "Si165": [-1.78, 1.1, 0.3], "Si131": [1.06, 1.88, 0.49], "Si184": [0.22, -0.84, 1.98], "O246": [1.72, -1.28, 1.53], "O240": [-1.13, -2.49, -0.62], "O189": [2.45, 1.16, 0.96], "Si158": [2.89, -0.41, 0.8], "O223": [-3.01, 0.23, 0.85], "N139": [-0.76, -2.33, 2.07], "O235": [2.86, -0.79, -0.75], "Si126": [-2.22, 1.38, -2.0], "O230": [-2.03, 2.68, 0.71], "Si174": [-1.77, -2.95, 0.79], "Si130": [1.22, 2.5, -1.87], "O227": [0.35, -0.29, 3.51], "N140": [0.82, 3.4, 1.33], "Si120": [-0.36, 1.68, -3.36], "Si119": [0.92, -2.1, -3.25], "Si121": [2.94, -1.79, -2.03], "Si176": [0.59, 3.4, 3.07], "H132": [0.68, 3.89, -1.82], "Si160": [1.05, 4.97, 0.48], "O195": [2.45, 4.85, -0.33]}, "top, those over 0.1 Å from the start": {"H264": [0.0, 0.0, 0.0], "N141": [-0.33, 0.44, 0.91], "F263": [0.9, 0.31, -1.16], "Si165": [-1.88, 1.09, 0.31], "Si131": [1.12, 1.92, 0.27], "O223": [-3.15, 0.28, 0.84], "O235": [3.08, -0.93, -0.65], "Si130": [1.22, 2.67, -1.98], "H132": [0.78, 4.09, -2.06]}, "end, those over 0.1 Å from the start": {"H264": [-0.25, -0.27, 0.15], "N141": [-0.83, -0.16, 0.97], "F263": [-0.07, 1.89, -0.12], "Si165": [-2.07, 0.89, 0.38], "Si131": [1.43, 2.4, 0.18], "Si184": [-0.01, -1.12, 2.11], "O246": [1.54, -1.27, 1.56], "O240": [-1.09, -2.62, -0.51], "O189": [2.24, 1.2, 0.91], "Si158": [2.65, -0.38, 0.8], "O223": [-3.5, 0.24, 0.78], "N139": [-0.82, -2.66, 2.24], "O235": [2.58, -0.76, -0.77], "O230": [-2.28, 2.48, 0.86], "Si174": [-1.84, -3.06, 0.88], "Si130": [1.51, 2.77, -2.13], "O227": [0.17, -0.48, 3.6], "N140": [1.14, 3.68, 1.3], "Si120": [-0.29, 1.7, -3.26], "Si176": [0.79, 3.42, 2.99], "H132": [0.91, 4.14, -2.16], "Si160": [1.14, 5.27, 0.52], "O195": [2.48, 5.23, -0.38]}}, "run_times": ["r²SCAN relaxation in our DFT code (262 atoms): 54 s on 16 vCPUs (AMD EPYC).", "r²SCAN single point with a search for lower states in our DFT code, 4 runs (262 to 264 atoms): 115 to 395 s each on 16 vCPUs (AMD EPYC, Intel Xeon).", "sketches of the reaction's routes from a model of springs: 3 s on 2 vCPUs (Intel Xeon).", "searches for saddles and their ends with a learned potential, and not DFT (264 atoms): 23 s on one shared H100.", "r²SCAN single point in our DFT code, 2 runs (264 atoms): 116 to 166 s each on 16 vCPUs (AMD EPYC, Intel Xeon Platinum 8259CL).", "r²SCAN relaxation of a reaction's end in our DFT code, 2 runs (264 atoms): 149 to 157 s each on 16 vCPUs (AMD EPYC 9755, Intel Xeon 6975P-C).", "r²SCAN elastic band in our DFT code (264 atoms): 656 s on 16 vCPUs (AMD EPYC).", "HSE06 relaxation in our DFT code (262 atoms): 19 s on one H200.", "HSE06 single point with a search for lower states in our DFT code (262 atoms): 33 s on one H200.", "HSE06 relaxation of a reaction's end in our DFT code, 2 runs (264 atoms): 261 to 282 s each on 16 vCPUs (AMD EPYC).", "HSE06 elastic band in our DFT code (264 atoms): 107 s on one H100.", "HSE06 single point with a search for lower states in our DFT code, 3 runs (264 atoms): 35 to 42 s each on one H100.", "HISS single point with a search for lower states in our DFT code, 3 runs (264 atoms): 51 s each on one H100.", "HISS single point with a search for lower states in our DFT code (262 atoms): 62 s on one H200.", "RPBE single point with a search for lower states in our DFT code, 4 runs (262 to 264 atoms): 90 to 275 s each on 16 vCPUs (AMD EPYC, Intel Xeon).", "r²SCAN+rVV10 single point with a search for lower states in our DFT code, 4 runs (262 to 264 atoms): 92 to 116 s each on 16 vCPUs (AMD EPYC).", "r²SCAN displacements of hydrogen in our DFT code, 3 runs (264 atoms): 193 to 339 s each on 16 vCPUs (AMD EPYC, Intel Xeon)."]}